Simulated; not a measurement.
{"formula": "Ba2OSe", "space_group": "P4/nmm", "property": "Seebeck coefficient against doping and temperature", "of": {"carriers": "holes"}, "method": {"name": "Boltzmann equation at a constant relaxation time, on HSE06's bands with spin–orbit coupling, as our own script fitted them to its levels and r²SCAN's", "program": "The DFT code and BoltzTraP2 26.3.1", "known_error": "In our only tests with gaps over 1 eV in r²SCAN, on three oxides and TiCoSb, whose gaps reach 2.2 eV, it fell short of all 14 measured coefficients, typically by a third. Our checks add no k-points between the lines that a note describes, so a value can occasionally be off by several times what they show, above all where many bands cross near an edge, as in a supercell."}, "notes": ["Each mass is that of one parabolic band with as many holes and the same conductivity or Seebeck coefficient.", "The values without an axis are for grains of all orientations side by side.", "While one sign of carrier conducts, the coefficient depends on how the relaxation time changes with energy, and not on its length. The second set of values has scattering in proportion to the density of states, which in doped crystals missed measurements by more, nearly always falling short, and sometimes had the wrong sign.", "Doping only moves the Fermi level in the static crystal's bands, which is crude at 10²¹ per cm³. Phonon drag and polarons are left out, and whether the crystal can be so doped or so heated isn't calculated.", "The remaining notes are on the crystal's structure and ground state.", "The gap in r²SCAN+rVV10 is typically 20 to 30% too narrow, by our tests."], "caution": "Some of these results are doubtful; see the notes after them.", "values": {"net_doping_per_cm3": [1e+18, 1e+19, 1e+20, 1e+21], "seebeck_coefficient_microvolt_per_K": {"300 K": [608, 410, 221, 82], "600 K": [711, 513, 318, 144], "900 K": [768, 570, 373, 187]}, "seebeck_coefficient_with_scattering_by_density_of_states_microvolt_per_K": {"300 K": [null, null, null, 41], "600 K": [640, 442, 248, 84], "900 K": [698, 500, 304, 123]}, "seebeck_coefficient_by_axis_microvolt_per_K": {"a": {"300 K": [621, 423, 229, 81], "600 K": [711, 513, 317, 138], "900 K": [765, 566, 369, 182]}, "c": {"300 K": [593, 396, 213, 85], "600 K": [711, 513, 319, 150], "900 K": [773, 574, 378, 193]}}, "conductivity_over_relaxation_time_1e18_per_ohm_m_s": {"300 K": [0.024, 0.24, 2.3, 19], "600 K": [0.02, 0.2, 2.0, 17], "900 K": [0.017, 0.17, 1.7, 15]}, "conductivity_over_relaxation_time_by_axis_1e18_per_ohm_m_s": {"a": {"300 K": [0.019, 0.19, 1.9, 16], "600 K": [0.017, 0.17, 1.6, 14], "900 K": [0.014, 0.14, 1.4, 12]}, "c": {"300 K": [0.034, 0.34, 3.1, 24], "600 K": [0.027, 0.26, 2.6, 23], "900 K": [0.023, 0.23, 2.2, 21]}}, "fermi_level_below_the_valence_band_top_eV": {"300 K": [-0.11, -0.05, 0.01, 0.13], "600 K": [-0.29, -0.17, -0.05, 0.1], "900 K": [-0.5, -0.32, -0.14, 0.06]}, "conductivity_mass_in_electron_masses": {"300 K": [1.2, 1.2, 1.2, 1.5], "600 K": [1.4, 1.4, 1.4, 1.6], "900 K": [1.7, 1.7, 1.7, 1.9]}, "seebeck_mass_in_electron_masses": {"300 K": [2.4, 2.4, 2.5, 2.9], "600 K": [2.7, 2.7, 2.7, 2.9], "900 K": [2.8, 2.8, 2.8, 2.9]}, "highest_power_factor_over_relaxation_time_1e10_W_per_m_K2_s": {"300 K": 14, "600 K": 36, "900 K": 52}, "doping_at_that_power_factor_per_cm3": {"300 K": 4e+20, "600 K": 9e+20, "900 K": 1e+21}, "seebeck_coefficient_at_that_power_factor_microvolt_per_K": {"300 K": 123, "600 K": 149, "900 K": 187}, "gap_of_these_bands_eV": 2.92}, "structure": {"origin_choice": 2, "cell": {"a": 4.903, "c": 9.677}, "sites": [["Ba", "2a", 0.75, 0.25, 0], ["Ba", "2c", 0.25, 0.25, 0.3445], ["O", "2c", 0.25, 0.25, 0.0948], ["Se", "2c", 0.25, 0.25, 0.6996]], "relaxed_in": "r²SCAN+rVV10", "starting_structure": "a calculated one from the Alexandria database"}, "ground_state": {"method": "r²SCAN+rVV10", "program": "dft", "energy_above_hull_meV_per_atom": 29, "magnetic_order": "none"}, "notes_on_the_results": {"notes": ["The bands are r²SCAN's, corrected by a fit to HSE06's own levels at 51 k-points. Near the edges the fit misses a point that is left out of it by about 6 meV, on average.", "The bands have a gap of 2.92 eV, against a gap of 2.40 eV in r²SCAN with spin–orbit coupling.", "Within 0.3 eV of their top, the valence bands have maxima at Γ (one valley), at Z (one valley, 0.02 eV lower), at Γ (one valley, 0.02 eV lower), at Γ (one valley, 0.09 eV lower) and further off at other points. Valleys with a barrier of under 15 meV between them count as one. Where two bands cross, the interpolation can make the crossing look like a valley.", "The sums count the calculated bands' states within 1.2 eV of the band edges, with BoltzTraP2's limit on the Fermi function's argument (fd._FD_XMAX) set to 60. For the second set, our script finds the mean squared velocity at each energy in bins of 0.005 meV, on up to eight randomly shifted k-meshes.", "BoltzTraP2 interpolated the bands from 379 k-points that symmetry leaves distinct, and misses further points near the edges by about 1 meV. The crystal's lattice planes lie up to 9.7 Å apart, so each k-point near a band edge was put on a line of 12 across the zone, at right angles to those planes. As a check, the sums were repeated with lines of half as many, and with a Fourier series that is smoother from one line to the next, each time with other random shifts. That changes the given tables of Seebeck coefficients and conductivities by 4% or less, with a coefficient's size taken as at least 86 μV/K and at most 500. Any that it changes by over 5%, or doesn't give, is null, as is an axis's coefficient wherever its conductivity is. So is any mass or power factor that rests on one, or itself changes by over 10%, or whose best doping isn't settled.", "The highest power factor is sought among the dopings of 10¹⁷ to 10²¹ per cm³ that give the coefficient the carriers' own sign, and leave the Fermi level within 0.5 eV of the gap. At 900 K it is still rising at one of those limits."]}, "run_times": {"this_property": ["r²SCAN single point, 2 runs (8 atoms): 8 s (75 k-points) and 12 s (192 k-points) on 4 vCPUs (AMD EPYC).", "r²SCAN single point with band energies, 2 runs (8 atoms, 75 k-points): 10 s (bands at 10 k-points) and 14 s (bands at 46 k-points) on 4 vCPUs (AMD EPYC).", "r²SCAN+SOC single point with band energies, 3 runs (8 atoms, 75 k-points): from 13 s (bands at 70 k-points) to 16 s (bands at 92 k-points) on 16 vCPUs, summing to 43 s.", "r²SCAN+SOC single point with band energies, 2 runs (8 atoms, 75 k-points): 16 s (bands at 2 k-points) and 21 s (bands at 6 k-points) on 4 vCPUs (Intel Xeon).", "Gaussian-process model of a hybrid's correction to the bands, 3 runs: 1 to 2 s each on 4 vCPUs (AMD EPYC), summing to 4 s.", "HSE06+SOC single point with band energies, 2 runs (8 atoms, 18 k-points, light settings): 57 s (bands at 20 k-points) and 1.9 min (bands at 25 k-points) on 16 vCPUs.", "r²SCAN+SOC single point with band energies, 2 runs (8 atoms, 75 k-points): 52 s (bands at 138 k-points) and 53 s (bands at 139 k-points) on 16 vCPUs (Intel Xeon).", "BoltzTraP2, band interpolation and Boltzmann transport, 3 runs (8 atoms, 12 bands): from 12 s (231 irreducible k-points) to 16 s (379 irreducible k-points) on 4 vCPUs (AMD EPYC), summing to 43 s.", "BoltzTraP2, band interpolation and search for valleys (8 atoms, 12 bands, 108 irreducible k-points): 3 s on 4 vCPUs (AMD EPYC).", "Together these used 94 vCPU-minutes."]}}